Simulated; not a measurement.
{"material": "amorphous Tb₂O₃ on monolayer WS₂", "family": "amorphous insulators on monolayer channels", "design": {"channel": "WS2", "host": "Tb", "guest": null, "share": 0.3, "nitrogen": 0}, "what": "one periodic stack of amorphous Tb₂O₃ and monolayer WS₂, with two interfaces", "formula": "Tb42W12H8O67S24", "method": "A stack is periodic, with one perfect trigonal prismatic sheet of 12 formula units between the two faces of a film of the insulator. The film was melted and quenched alone by the learned potential PET-MAD, with every mass set to 25 u, and four hydrogens on each face, which extra anions balance (two H₂O in an oxide). Restraints kept it within 21 Å, the anions apart, and each hydrogen on an anion near its face. That potential, with D3's dispersion, laid the sheet on the film and set the stack's height. Then r²SCAN+rVV10 relaxed its atoms for up to about eight steps at Γ, and r²SCAN at one other k-point lined up the sheet and the film's middle by the potentials at their atoms. The insulator's edges are medians over 6 cells of the glass alone, which PET-MAD quenched and r²SCAN relaxed. They are from PBE0 with 1/ε∞ of exact exchange, in one snapshot of PET-MAD's zero-point and 300 K vibrations. The sheet is cut from the 2H crystal, as r²SCAN+rVV10 relaxes that. Its edges are the free sheet's in HSE06, each moved as spin–orbit coupling moves r²SCAN's. The code is our DFT code, but for the crystal, the spin–orbit shifts and the glass's ε∞, which are VASP's.", "check_against_measurements": {"summary": "This method failed its check, against 20 barriers for holes by photoemission on MoS₂ and WS₂ of one or more layers. A change of insulator was 1.31 eV off (root mean square), where 0.5 was allowed and predicting no change gives 1.28. The values were 1.0 eV off, and the worst, one each of TiO₂ and ZnO, 2.5 eV. Three changes of channel on silica were 0.95 eV off, against 0.57. Six conduction edges by internal photoemission were from 0.4 eV too low to 1.4 eV too high. These figures are from before hydrogen was tethered to the anions in the melt. The channel's gap, which the barrier for electrons subtracts, is unchecked, as are the density, the permittivity and the bonds.", "properties": {}}, "known_limit": "Where our DFT code holds a lanthanide's 4f shell in the core, it uses pslibrary's PAW files with an added f projector. That projector was set by agreement with VASP, so a repeat in VASP isn't wholly independent.", "caveats": ["The barriers rest on the dipoles of the film's faces, which the potential and the assumed amount of hydrogen set, and the standard errors leave that out. The potential feels no long-range field, and nothing keeps a film unpolarised. So a stack's barriers are for the film's middle, between faces whose own can differ by 2 eV. An insulator that is grown on a sheet may meet it quite differently, and its screening of the sheet's gap isn't included.", "A stack has a gap if r²SCAN gives it over 0.3 eV at its one k-point. The others are averaged in, and the mean is unsound if they are the majority.", "The learned potential treated Tb as Y. DFT has Tb with its 4f shell in the core, so the edges leave out any 4f levels.", "By our own rule, a cell is partly crystallised if its cations' strongest Bragg peak is over half a perfect crystal's. Glassy ones have 0.15 to 0.4 of it, and some lie between.", "The hybrid's gaps of these glasses can miss those of real films by about 2 eV either way. Silica's is 9.9 eV against a measured 8.9 (Afanas'ev and Stesmans, 2000).", "The quick quench leaves defects in some films, such as molecules of water, or silicon with under four anions."], "this_stack": {"electron_barrier_ev": 2.746, "hole_barrier_ev": 0.323, "r2scan_gap_at_one_k_point_ev": 1.622}, "mean_of_all_stacks": {"electron_barrier_ev": 2.764, "hole_barrier_ev": 0.304, "percent_with_a_gap": 100.0}, "partly_crystallised": false, "strongest_bragg_peak_of_the_cations": 0.488, "closest_pair_across_without_hydrogen": {"atoms": "S–O", "angstrom": 2.8}, "hydrogens_on_no_anion": 0, "oxygens_with_two_or_more_hydrogens": 0, "quench_ps": 15.3, "structure_from_learned_potential": {"lattice_angstrom": [[10.97, 0.0, 0.0], [-5.485, 9.5, 0.0], [0.0, 0.0, 24.913]], "sites_fractional": [["W", 0.1599, 0.6788, 0.0656], ["S", 0.8258, 0.344, 0.0022], ["S", 0.8274, 0.3447, 0.1278], ["W", 0.328, 0.0105, 0.0645], ["S", 0.9931, 0.677, 0.0023], ["S", 0.9925, 0.679, 0.1278], ["W", 0.1593, 0.1776, 0.0634], ["S", 0.8255, 0.8433, 0.0018], ["S", 0.8247, 0.8433, 0.1266], ["W", 0.3267, 0.5119, 0.0652], ["S", 0.9915, 0.1772, 0.0011], ["S", 0.9932, 0.1781, 0.1259], ["W", 0.4926, 0.8434, 0.0654], ["S", 0.1602, 0.5136, 0.0034], ["S", 0.159, 0.5105, 0.128], ["W", 0.4937, 0.3449, 0.0648], ["S", 0.1605, 0.0101, 0.0015], ["S", 0.1617, 0.0119, 0.1251], ["W", 0.6583, 0.6759, 0.0646], ["S", 0.327, 0.3454, 0.0019], ["S", 0.3244, 0.3431, 0.1264], ["W", 0.8253, 0.0104, 0.0643], ["S", 0.4924, 0.6774, 0.0022], ["S", 0.4932, 0.6766, 0.1282], ["W", 0.6602, 0.1778, 0.0655], ["S", 0.3267, 0.8436, 0.0022], ["S", 0.3269, 0.8452, 0.1281], ["W", 0.8261, 0.5108, 0.0651], ["S", 0.4943, 0.1785, 0.0031], ["S", 0.4925, 0.1778, 0.1277], ["W", 0.9925, 0.8434, 0.0642], ["S", 0.66, 0.5104, 0.002], ["S", 0.6591, 0.5106, 0.1277], ["W", 0.9927, 0.3449, 0.0644], ["S", 0.6579, 0.0107, 0.0026], ["S", 0.6609, 0.0108, 0.1279], ["O", 0.1184, 0.8456, 0.6246], ["Tb", 0.9637, 0.6243, 0.6007], ["O", 0.0318, 0.6212, 0.508], ["O", 0.0596, 0.3866, 0.7897], ["Tb", 0.0892, 0.4387, 0.546], ["O", 0.5441, 0.6728, 0.5809], ["Tb", 0.2551, 0.5341, 0.8247], ["O", 0.1345, 0.8904, 0.4432], ["Tb", 0.8163, 0.1959, 0.7549], ["Tb", 0.8033, 0.1518, 0.3321], ["Tb", 0.9008, 0.1107, 0.4833], ["O", 0.1495, 0.3868, 0.8946], ["O", 0.8506, 0.8889, 0.4453], ["Tb", 0.334, 0.98, 0.5987], ["Tb", 0.32, 0.2858, 0.6047], ["O", 0.8819, 0.7587, 0.5618], ["Tb", 0.5893, 0.8944, 0.5609], ["Tb", 0.5516, 0.0795, 0.4287], ["O", 0.5585, 0.4136, 0.3377], ["O", 0.6906, 0.3099, 0.4574], ["Tb", 0.6536, 0.2675, 0.5429], ["Tb", 0.4947, 0.5394, 0.7444], ["Tb", 0.0701, 0.5048, 0.7135], ["Tb", 0.1027, 0.5011, 0.3094], ["O", 0.0395, 0.6849, 0.7342], ["O", 0.7992, 0.5802, 0.4167], ["O", 0.9785, 0.3207, 0.3703], ["O", 0.2213, 0.0902, 0.7725], ["Tb", 0.279, 0.1155, 0.4765], ["O", 0.7922, 0.9499, 0.6018], ["O", 0.6604, 0.6435, 0.2676], ["O", 0.5023, 0.5802, 0.4095], ["Tb", 0.493, 0.8999, 0.7104], ["O", 0.9169, 0.8008, 0.3246], ["Tb", 0.7252, 0.7299, 0.6307], ["Tb", 0.6367, 0.8235, 0.4093], ["O", 0.7646, 0.9793, 0.8862], ["O", 0.5305, 0.7967, 0.4847], ["O", 0.3094, 0.6289, 0.7373], ["Tb", 0.144, 0.9169, 0.7116], ["O", 0.169, 0.1231, 0.6638], ["O", 0.0216, 0.1957, 0.5638], ["Tb", 0.9093, 0.4462, 0.4201], ["O", 0.7416, 0.0636, 0.4162], ["O", 0.1168, 0.1652, 0.4418], ["O", 0.3318, 0.6545, 0.2859], ["O", 0.2291, 0.3905, 0.3303], ["O", 0.8584, 0.3782, 0.5841], ["O", 0.6748, 0.0966, 0.6765], ["O", 0.5614, 0.3805, 0.7463], ["Tb", 0.5674, 0.4106, 0.4251], ["O", 0.1317, 0.563, 0.6273], ["Tb", 0.0382, 0.9779, 0.3776], ["O", 0.4228, 0.8612, 0.3952], ["O", 0.4236, 0.8378, 0.6193], ["O", 0.709, 0.6653, 0.783], ["O", 0.648, 0.8871, 0.3173], ["O", 0.7849, 0.2095, 0.8425], ["O", 0.9812, 0.2955, 0.2559], ["O", 0.8212, 0.3799, 0.7216], ["O", 0.912, 0.8671, 0.6906], ["O", 0.4467, 0.3576, 0.5028], ["O", 0.9386, 0.0617, 0.3216], ["O", 0.4241, 0.1815, 0.4072], ["O", 0.3944, 0.7654, 0.8606], ["O", 0.584, 0.7412, 0.6939], ["Tb", 0.1306, 0.2017, 0.2741], ["O", 0.371, 0.3288, 0.252], ["O", 0.6473, 0.9514, 0.7749], ["Tb", 0.4449, 0.8749, 0.3086], ["Tb", 0.9253, 0.7453, 0.4775], ["Tb", 0.2464, 0.7421, 0.4517], ["O", 0.9995, 0.0136, 0.2216], ["Tb", 0.5826, 0.015, 0.8481], ["Tb", 0.1683, 0.3791, 0.4158], ["Tb", 0.8566, 0.1807, 0.619], ["O", 0.4955, 0.2257, 0.6093], ["O", 0.585, 0.117, 0.3354], ["Tb", 0.7906, 0.8762, 0.7587], ["Tb", 0.9551, 0.1901, 0.8642], ["O", 0.2888, 0.4537, 0.5729], ["Tb", 0.4318, 0.1898, 0.3159], ["O", 0.9526, 0.0969, 0.7862], ["O", 0.7713, 0.5644, 0.6523], ["O", 0.2093, 0.0974, 0.3239], ["O", 0.5354, 0.1155, 0.7743], ["O", 0.9847, 0.3322, 0.4723], ["Tb", 0.3577, 0.6084, 0.6389], ["Tb", 0.0166, 0.9854, 0.6036], ["O", 0.8879, 0.4665, 0.3216], ["Tb", 0.5776, 0.2319, 0.6921], ["Tb", 0.81, 0.8659, 0.27], ["Tb", 0.8098, 0.5672, 0.7373], ["Tb", 0.1543, 0.2368, 0.7359], ["Tb", 0.444, 0.5658, 0.5059], ["O", 0.4519, 0.1138, 0.8792], ["O", 0.9933, 0.2667, 0.6897], ["Tb", 0.4201, 0.218, 0.8072], ["O", 0.4285, 0.0268, 0.5101], ["O", 0.3806, 0.003, 0.2581], ["O", 0.1317, 0.5952, 0.391], ["O", 0.3696, 0.0036, 0.6869], ["Tb", 0.4514, 0.5375, 0.3058], ["Tb", 0.7808, 0.5782, 0.3234], ["O", 0.722, 0.114, 0.5375], ["O", 0.2156, 0.0814, 0.5587], ["O", 0.2516, 0.5515, 0.4803], ["O", 0.3373, 0.3967, 0.8015], ["O", 0.3499, 0.4174, 0.6787], ["H", 0.2973, 0.9658, 0.2363], ["H", 0.0387, 0.9831, 0.1938], ["H", 0.9478, 0.3013, 0.2208], ["H", 0.4112, 0.3463, 0.2165], ["H", 0.4377, 0.1242, 0.9167], ["H", 0.1945, 0.3993, 0.9288], ["H", 0.7501, 0.9018, 0.9084], ["H", 0.363, 0.7663, 0.8968]]}, "structure_after_r2scan": {"lattice_angstrom": [[10.97, 0.0, 0.0], [-5.485, 9.5, 0.0], [0.0, 0.0, 24.913]], "sites_fractional": [["W", 0.1553, 0.6848, 0.0658], ["S", 0.8217, 0.3514, 0.0026], ["S", 0.8233, 0.3515, 0.1289], ["W", 0.3239, 0.0182, 0.0647], ["S", 0.9883, 0.684, 0.0027], ["S", 0.9888, 0.6853, 0.1289], ["W", 0.1549, 0.1839, 0.0644], ["S", 0.8214, 0.8503, 0.0025], ["S", 0.8206, 0.8498, 0.1283], ["W", 0.3216, 0.5188, 0.0653], ["S", 0.9865, 0.1831, 0.0018], ["S", 0.9892, 0.1842, 0.1275], ["W", 0.4888, 0.8508, 0.0657], ["S", 0.1553, 0.5198, 0.0025], ["S", 0.1551, 0.5178, 0.1287], ["W", 0.4895, 0.3516, 0.0657], ["S", 0.1557, 0.0171, 0.0016], ["S", 0.1589, 0.0189, 0.1265], ["W", 0.6544, 0.6835, 0.0655], ["S", 0.3236, 0.3522, 0.0026], ["S", 0.3201, 0.3508, 0.1275], ["W", 0.8211, 0.0171, 0.0653], ["S", 0.4887, 0.6848, 0.0022], ["S", 0.4883, 0.6839, 0.1288], ["W", 0.656, 0.1848, 0.0661], ["S", 0.3225, 0.8502, 0.0022], ["S", 0.3224, 0.8518, 0.1285], ["W", 0.8219, 0.518, 0.0659], ["S", 0.4915, 0.1866, 0.003], ["S", 0.4886, 0.1844, 0.1289], ["W", 0.9887, 0.8511, 0.0653], ["S", 0.6559, 0.5177, 0.0025], ["S", 0.6551, 0.5178, 0.129], ["W", 0.9891, 0.3516, 0.065], ["S", 0.6543, 0.0182, 0.0028], ["S", 0.6555, 0.0173, 0.1291], ["O", 0.1185, 0.841, 0.6247], ["Tb", 0.9593, 0.6162, 0.6025], ["O", 0.0266, 0.6102, 0.5072], ["O", 0.0515, 0.3773, 0.7955], ["Tb", 0.091, 0.4425, 0.5451], ["O", 0.5407, 0.676, 0.5805], ["Tb", 0.2517, 0.5253, 0.8284], ["O", 0.138, 0.8881, 0.4432], ["Tb", 0.8088, 0.1981, 0.7573], ["Tb", 0.8201, 0.1787, 0.3305], ["Tb", 0.9046, 0.1044, 0.484], ["O", 0.1524, 0.3706, 0.8996], ["O", 0.8544, 0.886, 0.4444], ["Tb", 0.3351, 0.9841, 0.5988], ["Tb", 0.2985, 0.2793, 0.6026], ["O", 0.8752, 0.7464, 0.5615], ["Tb", 0.5892, 0.8973, 0.5621], ["Tb", 0.5616, 0.0808, 0.4281], ["O", 0.5659, 0.4173, 0.3371], ["O", 0.6952, 0.3132, 0.4588], ["Tb", 0.6547, 0.2615, 0.5432], ["Tb", 0.4892, 0.5376, 0.7461], ["Tb", 0.0688, 0.502, 0.7167], ["Tb", 0.1129, 0.5046, 0.3113], ["O", 0.044, 0.6862, 0.7363], ["O", 0.8051, 0.5794, 0.4143], ["O", 0.0038, 0.3318, 0.3721], ["O", 0.2199, 0.0876, 0.7731], ["Tb", 0.284, 0.1142, 0.4752], ["O", 0.7924, 0.9466, 0.6035], ["O", 0.6725, 0.6334, 0.2618], ["O", 0.5052, 0.5831, 0.407], ["Tb", 0.4958, 0.9171, 0.7098], ["O", 0.9213, 0.7965, 0.3208], ["Tb", 0.7179, 0.7188, 0.6299], ["Tb", 0.643, 0.8254, 0.4079], ["O", 0.7605, 0.9734, 0.8897], ["O", 0.5363, 0.8044, 0.4839], ["O", 0.303, 0.6071, 0.7413], ["Tb", 0.1429, 0.9157, 0.712], ["O", 0.1533, 0.1137, 0.6647], ["O", 0.0359, 0.1973, 0.5661], ["Tb", 0.9188, 0.4455, 0.4233], ["O", 0.7551, 0.0718, 0.4133], ["O", 0.1168, 0.1539, 0.4402], ["O", 0.3321, 0.6539, 0.2828], ["O", 0.2424, 0.3964, 0.3303], ["O", 0.8601, 0.3739, 0.5854], ["O", 0.6754, 0.1049, 0.6746], ["O", 0.5631, 0.3842, 0.7479], ["Tb", 0.5722, 0.4132, 0.4242], ["O", 0.13, 0.5611, 0.6298], ["Tb", 0.0383, 0.9721, 0.3763], ["O", 0.4305, 0.8621, 0.394], ["O", 0.4226, 0.8408, 0.6214], ["O", 0.7045, 0.6673, 0.7863], ["O", 0.6308, 0.8444, 0.3165], ["O", 0.7812, 0.2046, 0.8469], ["O", 0.9937, 0.3013, 0.2544], ["O", 0.8231, 0.388, 0.7244], ["O", 0.9022, 0.838, 0.6913], ["O", 0.4257, 0.3558, 0.4954], ["O", 0.9362, 0.0608, 0.3201], ["O", 0.4333, 0.1822, 0.4053], ["O", 0.3849, 0.7609, 0.8621], ["O", 0.5827, 0.7407, 0.6946], ["Tb", 0.1389, 0.2058, 0.2746], ["O", 0.3781, 0.3295, 0.2514], ["O", 0.6431, 0.9505, 0.7758], ["Tb", 0.4481, 0.8735, 0.3074], ["Tb", 0.9277, 0.741, 0.4765], ["Tb", 0.2488, 0.7483, 0.4485], ["O", 0.0091, 0.0124, 0.2184], ["Tb", 0.5799, 0.008, 0.8493], ["Tb", 0.1858, 0.3703, 0.4176], ["Tb", 0.8649, 0.1817, 0.6202], ["O", 0.4894, 0.2314, 0.6056], ["O", 0.5905, 0.1118, 0.3336], ["Tb", 0.7831, 0.8726, 0.7557], ["Tb", 0.9551, 0.1834, 0.8631], ["O", 0.2901, 0.4625, 0.5719], ["Tb", 0.4399, 0.1915, 0.3149], ["O", 0.9472, 0.0902, 0.7855], ["O", 0.7574, 0.5453, 0.6522], ["O", 0.2133, 0.0952, 0.323], ["O", 0.5452, 0.1203, 0.7723], ["O", 0.9948, 0.3262, 0.4722], ["Tb", 0.3568, 0.6096, 0.641], ["Tb", 0.0118, 0.9724, 0.6025], ["O", 0.8696, 0.4256, 0.322], ["Tb", 0.5889, 0.2553, 0.6873], ["Tb", 0.8112, 0.8602, 0.2685], ["Tb", 0.8139, 0.58, 0.7377], ["Tb", 0.1529, 0.2351, 0.7377], ["Tb", 0.444, 0.572, 0.5045], ["O", 0.4434, 0.1021, 0.8787], ["O", 0.9903, 0.2677, 0.6932], ["Tb", 0.4226, 0.2149, 0.8057], ["O", 0.4409, 0.0338, 0.5108], ["O", 0.3893, 0.0061, 0.2543], ["O", 0.1211, 0.6185, 0.3855], ["O", 0.3721, 0.0192, 0.6864], ["Tb", 0.4675, 0.5541, 0.3078], ["Tb", 0.7893, 0.5681, 0.321], ["O", 0.7328, 0.1149, 0.5365], ["O", 0.2095, 0.0715, 0.5568], ["O", 0.2509, 0.555, 0.476], ["O", 0.333, 0.3876, 0.8036], ["O", 0.3484, 0.4116, 0.678], ["H", 0.3044, 0.9694, 0.2335], ["H", 0.0614, 0.9646, 0.2125], ["H", 0.9551, 0.3117, 0.2212], ["H", 0.4365, 0.3564, 0.2199], ["H", 0.3989, 0.0869, 0.9131], ["H", 0.2186, 0.3636, 0.9229], ["H", 0.7461, 0.8818, 0.8984], ["H", 0.3346, 0.7722, 0.8918]]}, "definitions": "The barrier for holes is the channel's valence edge less the insulator's, and that for electrons is the insulator's conduction edge less the channel's. By our own rule, the glass's valence edge passes over one filled level for every 20 anions, which in oxides usually puts it 0.2 to 0.7 eV under the highest, and with nitrogen can put it further. Its conduction edge passes over up to as many empty levels that are spread over fewer than ten atoms.", "run_times": ["r²SCAN and HSE06 on the channel in our DFT code, 2 runs (3 to 12 atoms): 22 to 28 s each on 16 vCPUs (AMD EPYC, Intel Xeon).", "melt, quench and vibrations of the glass with PET-MAD, 6 runs (95 atoms): 2,027 to 2,539 s each on 4 vCPUs (AMD EPYC).", "r²SCAN relaxation of the glass in our DFT code, 6 runs (95 atoms): 109 to 561 s each on 16 vCPUs (AMD EPYC, Intel Xeon).", "levels of the glass in our DFT code, once with HSE06 and twice with dielectric-dependent PBE0, 6 runs (95 atoms): 208 to 405 s each on 16 vCPUs (AMD EPYC).", "melt and quench of the film with PET-MAD, 16 runs (117 atoms): 1,512 to 6,710 s each on 4 vCPUs (AMD EPYC).", "relaxation of the sheet on the film with PET-MAD and D3, 16 runs (153 atoms): 226 to 657 s each on 4 vCPUs (AMD EPYC, Intel Xeon).", "r²SCAN+rVV10 relaxation of the stack in our DFT code, 16 runs (153 atoms): 69 to 399 s each on 16 vCPUs (AMD EPYC, Intel Xeon)."]}